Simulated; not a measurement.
{"property": "how strain changes a hop's barrier", "host": "hcp Ti", "formula": "Ti", "defect": "Au on a site of Ti paired with a vacancy of Ti", "symbol": "Au_Ti–v_Ti", "method": "Plane-wave PAW DFT, in a supercell of 96 sites with 4×4×3 k-points, Methfessel–Paxton smearing of 0.2 eV and the defect's own symmetry, at 0 K and without vibrations, dispersion or spin–orbit coupling. The starts are the lowest form and the highest saddle of the lowest path for long-range travel that a search with elastic bands had found in r²SCAN, without strain and with an older build. That path keeps the vacancy within 4.2 Å of the guest. PBEsol relaxed the atoms to 0.005 eV/Å without strain, and to 0.01 at each strain of the series. The saddle, to twice those forces, came from a minimum-mode search on 2×2×2 k-points that tested its curvature and order once but not its ends, and was mostly followed by relaxations across that mode and our own Newton steps along it. r²SCAN and RPBE each moved the atoms again, without strain. Each method has its own lattice and elastic constants, and its cutoff's middle is 390 eV in PBEsol, 450 eV in r²SCAN and 390 eV in RPBE. Each relaxed cell was searched for lower electronic states of that symmetry. A strained one starts from the unstrained structure and magnetic order, so another form may come lower under strain. Dipoles come from the stress less the perfect supercell's, averaged over the defect's own symmetry.", "known_error": "This kind missed its check against measurements. The main methods missed five measured migration volumes, all small and four of them in metals, by 93% of their mean size on average, and one in its sign. PBEsol came within 15% on average of ten activation volumes of diffusion in Cu, Ag, Au and Al, but those are mostly the vacancy's formation. Five interstitials' anisotropies at rest in bcc metals came within 4% on average, though four were measured only as one range. No compound or saddle's anisotropy was checked. The k-mesh suits the barrier and the migration volume, in which its error mostly cancels, but is coarse for each state's own relaxation volume and dipole. ", "definitions": "Strain and stress are positive in tension. The conventional cell's a lies along x and its b in the plane of x and y, and tensors are listed as xx, yy, zz, yz, xz and xy. The elastic dipole is minus the formation energy's slope in the strain, with the atoms' chemical potentials fixed. The relaxation volume is that energy's slope in the pressure, where 1 Å³ is 6.24 meV/GPa. It's the crystal's change of volume at a fixed number of sites. An atom's listed neighbours are only its nearest, and may leave out bonds that are over about a tenth longer. So these volumes and the series leave out the new site that a vacancy's atom may take elsewhere, which its formation volume and enthalpy would include. The barrier is the saddle's energy over the lowest form's, which needn't lie beside it, and leaves out the defect's formation. The migration dipole is the saddle's less the mean over the lowest form's orientations, and a positive migration volume means that pressure raises the barrier. Under biaxial strain the crystal is a film on the named plane with a free face, and under uniaxial stress a bar along the named direction with free sides, both by linear elasticity. Slopes are for the printed orientation under each equivalent plane or direction. The series takes at each sign the one that lowers the energy most, as if the defect could turn, and does so for the form and the saddle separately, so it gives the easiest copy of this hop, which needn't be enough for long-range travel. The barrier's slopes hold only while a strain splits the lowest form's orientations by less than kT.", "notes": ["In this host the slopes under biaxial strain or uniaxial stress may depend on the k-mesh. In three of eight repeats on a finer k-mesh in non-cubic metals, a single defect's slope under biaxial strain or uniaxial stress moved by 12 to 17%, while its volume held.", "Another form lay within 0.15 eV of the lowest, and could fall below it under strain.", "Without strain, one such path runs only within one plane, or any equivalent one, and the search found none as low that spreads further."], "host_crystal": {"space_group": "P6_3/mmc", "a_b_c_Å": {"PBEsol": [2.901, 2.901, 4.589], "r²SCAN": [2.935, 2.935, 4.637], "RPBE": [2.967, 2.967, 4.695]}, "volume_per_atom_Å3": {"PBEsol": 16.72, "r²SCAN": 17.3, "RPBE": 17.89}, "bulk_modulus_GPa": {"PBEsol": 120, "r²SCAN": 118, "RPBE": 106}, "elastic_constants_in_PBEsol_GPa": {"C11": 178, "C12": 95, "C13": 82, "C33": 201, "C44": 41, "C66": 41}}, "lowest_form": {"structure_in_PBEsol": {"point_group_within_0.04_Å": "m", "in_words": "One Au has 11 Ti at 2.78 to 2.93 Å, and lies on a site of Ti, which in the perfect crystal has 12 neighbours at a mean 2.87 Å. A site of Ti, which in the perfect crystal has 12 neighbours at a mean 2.87 Å, is empty, with 11 Ti at 2.77 to 2.97 Å and 1 Au at 2.79 Å from its middle.", "nearest_atoms_Å": ["Au -0.72 0.42 -1.12", "Ti 0.64 -2.07 -1.10", "Ti 2.11 0.48 -1.10", "Ti -0.62 2.06 1.12", "Ti -2.10 -0.49 1.12", "Ti 0.72 -2.08 3.36", "Ti 2.16 0.41 3.36", "Ti -0.73 0.42 3.38", "Ti 0.74 -0.43 -3.44", "Ti -0.74 2.09 -3.46", "Ti -2.18 -0.41 -3.46", "Ti 2.21 -2.90 1.12", "Ti 3.62 -0.47 1.12", "Ti -2.22 2.91 -1.15", "Ti -3.63 0.47 -1.15", "Ti 0.77 2.94 -1.19", "Ti -2.16 -2.14 -1.19", "Ti 2.19 2.17 1.15", "Ti -0.78 -2.98 1.15"]}, "change_in_the_cell's_moment_μB": {"PBEsol": 0.0, "r²SCAN": 0.4, "RPBE": 0.0}, "guest's_moment_μB": {"PBEsol": 0.0, "r²SCAN": 0.0, "RPBE": 0.0}, "elastic_dipole_eV": {"PBEsol": [-6.9, -5.2, -6.4, -0.2, 0.4, 1.5], "r²SCAN": [-6.0, -4.7, -4.8, -0.3, 0.5, 1.1], "RPBE": [-5.8, -4.4, -5.6, -0.2, 0.3, 1.3]}, "relaxation_volume_Å3": {"PBEsol": -8.3, "r²SCAN": -7.1, "RPBE": -8.0}}, "saddle": {"structure_in_PBEsol": {"point_group_within_0.04_Å": "mm2", "in_words": "One Au lies between the sites, with 4 Ti at 2.57 to 2.77 Å. A site of Ti, which in the perfect crystal has 12 neighbours at a mean 2.87 Å, is empty, with 10 Ti at 2.73 to 2.98 Å and 1 Ti at 3.20 Å from its middle. A second has the same distances. The host's other largest moves are Ti by 0.34 Å.", "nearest_atoms_Å": ["Au -0.16 -0.09 0.00", "Ti -2.39 -1.38 0.00", "Ti 0.93 0.54 2.41", "Ti 0.93 0.54 -2.41", "Ti 2.19 -2.01 2.21", "Ti 2.19 -2.01 -2.21", "Ti -0.65 2.90 2.21", "Ti -0.65 2.90 -2.21", "Ti 2.23 1.29 0.00", "Ti -0.65 -2.03 2.25", "Ti -0.65 -2.03 -2.25", "Ti -2.08 0.45 2.25", "Ti -2.08 0.45 -2.25", "Ti 3.67 -1.15 0.00", "Ti 0.84 3.75 0.00", "Ti -3.51 1.35 0.00", "Ti -0.59 -3.71 0.00", "Ti -2.14 3.79 0.00", "Ti 2.21 -3.75 0.00"]}, "change_in_the_cell's_moment_μB": {"PBEsol": 0.0, "r²SCAN": 1.3, "RPBE": 0.0}, "guest's_moment_μB": {"PBEsol": 0.0, "r²SCAN": 0.1, "RPBE": 0.0}, "elastic_dipole_eV": {"PBEsol": [-1.4, -7.1, -8.1, 0.0, 0.0, 4.9], "r²SCAN": [-0.6, -6.3, -7.8, 0.0, 0.0, 4.9], "RPBE": [-0.4, -5.4, -6.3, 0.0, 0.0, 4.4]}, "relaxation_volume_Å3": {"PBEsol": -7.3, "r²SCAN": -6.7, "RPBE": -6.1}}, "hop": {"largest_moves_between_its_ends": "Au by (-1.4, 2.5, 0.0) Å", "barrier_eV": {"PBEsol": 0.84, "r²SCAN": 0.97, "RPBE": 0.77}, "migration_dipole_eV": {"PBEsol": [4.6, -1.1, -1.6, 0.0, 0.0, 4.9], "r²SCAN": [4.8, -0.9, -2.9, 0.0, 0.0, 4.9], "RPBE": [4.7, -0.3, -0.7, 0.0, 0.0, 4.4]}, "migration_volume_Å3": {"PBEsol": 0.9, "r²SCAN": 0.4, "RPBE": 1.9}, "slopes_of_the_barrier": {"meV_per_%_of_biaxial_strain": {"(0 0 1)": {"PBEsol": -49, "r²SCAN": -61, "RPBE": -49}}, "meV_per_%_of_strain_under_uniaxial_stress": {"[1 0 0], [1 1 0]": {"PBEsol": -55, "r²SCAN": -58, "RPBE": -50}, "[0 1 0]": {"PBEsol": 67, "r²SCAN": 59, "RPBE": 55}}}, "classical_rates_with_an_assumed_prefactor_of_1e13_per_s": {"at_400_°C": {"log10_of_hops_per_s": {"PBEsol": 6.7, "r²SCAN": 5.8, "RPBE": 7.3}, "factor_at_1_GPa_of_pressure": {"PBEsol": 0.9, "r²SCAN": 0.96, "RPBE": 0.81}, "range_of_the_methods_in_decades": 1.5}}}, "agreement_of_the_methods": "Each of the defect's volumes and slopes has 3 methods. Of the 6 that aren't close to zero, they agree on every sign, and their range is a median 18% of the largest size.", "series_in_PBEsol": {"hydrostatic_pressure": {"volume_change_%": [-1.5, 0.0, 1.5], "pressure_GPa": [1.85, 0.0, -1.74], "lowest_form": {"mean_distance_from_Au_to_its_11_nearest_Ti_Å": [2.852, 2.867, 2.882], "mean_distance_from_an_empty_site_of_Ti_to_its_neighbours_Å": [2.823, 2.842, 2.862]}, "saddle": {"mean_distance_from_Au_to_its_4_nearest_Ti_Å": [2.683, 2.693, 2.703], "mean_distance_from_an_empty_site_of_Ti_to_its_neighbours_less_any_that_has_left_its_site_Å": [2.867, 2.884, 2.902]}, "barrier_eV": [0.852, 0.843, 0.831]}, "biaxial_strain_on_(0 0 1)": {"strain_%": [-2.0, -1.0, 0.0, 1.0, 2.0], "stress_GPa": [-4.26, -2.1, 0.0, 2.02, 3.93], "volume_change_per_unit_strain": 1.18, "lowest_form": {"mean_distance_from_Au_to_its_11_nearest_Ti_Å": [2.844, 2.856, 2.867, 2.878, 2.888], "mean_distance_from_an_empty_site_of_Ti_to_its_neighbours_Å": [2.819, 2.831, 2.842, 2.853, 2.863]}, "saddle": {"mean_distance_from_Au_to_its_4_nearest_Ti_Å": [2.678, 2.684, 2.693, 2.704, 2.721], "mean_distance_from_an_empty_site_of_Ti_to_its_neighbours_less_any_that_has_left_its_site_Å": [2.867, 2.876, 2.884, 2.892, 2.9]}, "barrier_eV": [0.912, 0.885, 0.843, 0.785, 0.708]}, "uniaxial_stress_along_[1 0 0]_unless_another_is_named": {"strain_%": [-1.0, 0.0, 1.0], "stress_GPa": [-1.24, 0.0, 1.11], "volume_change_per_unit_strain": 0.34, "lowest_form": {"direction": ["[1 0 0]", null, "[1 1 0]"], "mean_distance_from_Au_to_its_11_nearest_Ti_Å": [2.863, 2.867, 2.869], "mean_distance_from_an_empty_site_of_Ti_to_its_neighbours_Å": [2.838, 2.842, 2.844]}, "saddle": {"direction": ["[0 1 0]", null, "[1 0 0]"], "mean_distance_from_Au_to_its_4_nearest_Ti_Å": [2.705, 2.693, 2.703], "mean_distance_from_an_empty_site_of_Ti_to_its_neighbours_less_any_that_has_left_its_site_Å": [2.884, 2.884, 2.888]}, "barrier_eV": [0.793, 0.843, 0.814]}}, "run_times": ["PBEsol relaxation and search for lower states of the perfect supercell, in the DFT code (96 atoms): 50 s on 32 vCPUs (AMD EPYC).", "PBEsol relaxation and search for lower states, in the DFT code (95 atoms): 465 s on 32 vCPUs (Intel Xeon).", "PBEsol relaxations and searches for lower states under strain of the perfect supercell, in the DFT code, 5 runs (96 atoms): 106 to 193 s each on 32 vCPUs (AMD EPYC).", "PBEsol relaxations and searches for lower states under strain, in the DFT code, 3 runs (95 atoms): 729 to 3,529 s each on 32 vCPUs (Intel Xeon).", "PBEsol saddle search, in the DFT code (95 atoms): 309 s on 32 vCPUs (AMD EPYC).", "PBEsol saddle search and search for lower states, in the DFT code (95 atoms): 262 s on 32 vCPUs (AMD EPYC).", "PBEsol saddle searches and searches for lower states under strain, in the DFT code, 3 runs (95 atoms): 906 to 1,880 s each on 32 vCPUs (AMD EPYC, Intel Xeon).", "r²SCAN relaxation and search for lower states of the perfect supercell, in the DFT code (96 atoms): 77 s on 32 vCPUs (AMD EPYC).", "r²SCAN relaxation and search for lower states, in the DFT code (95 atoms): 1,873 s on 32 vCPUs (Intel Xeon).", "r²SCAN saddle search and search for lower states, in the DFT code (95 atoms): 2,582 s on 32 vCPUs (Intel Xeon).", "RPBE relaxation and search for lower states of the perfect supercell, in the DFT code (96 atoms): 51 s on 32 vCPUs (AMD EPYC).", "RPBE relaxation and search for lower states, in the DFT code (95 atoms): 685 s on 32 vCPUs (AMD EPYC).", "RPBE saddle search and search for lower states, in the DFT code (95 atoms): 623 s on 32 vCPUs (AMD EPYC 9755)."]}